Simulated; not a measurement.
{"formula": "AgMgAsO4", "space_group": "I-4", "property": "point defect", "of": {"defect": "Mg on As's site"}, "method": {"name": "HSE06 supercell at one k-point, with the atoms held where r²SCAN left them after a search in PBEsol, and corrected for its size", "program": "VASP 6.6.1, with our DFT code for the band gap and the permittivities, and pydefect 0.10.1 for the correction"}, "notes": ["Charges from +1 to −3 were calculated, in a supercell of 56 atoms whose images lie 10.5 Å apart. There, at one mean-value k-point, away from Γ, VASP relaxed 18 defect structures with PBEsol, and then, with r²SCAN, the best at each charge that the defect held. A relaxation stops, often at its first step in the second functional, once it is predicted to gain under 4 meV more in the first or 8 meV in the second, and that gain is counted. One that runs out of steps may have up to 50 meV left. The size correction (after Kumagai and Oba) uses a static permittivity of 5.5 to 7.8 by axis.", "Each charge's spin was chosen at a k-point that splits degenerate levels, and in PBEsol unless another came close there, so a higher one may be the true one. This Mg has no valence electron left to give once the defect's charge is −3, so at +1 the further holes are on the host's atoms. Only the nearest neighbours are listed, so longer bonds may be left out.", "The remaining notes are on the crystal's structure and ground state.", "r²SCAN puts Cu's and Ag's filled d levels too high, so such a compound's gap is typically 0.8 to 1.5 eV too narrow, and can close."], "caution": "Some of these results are doubtful; see the notes after them.", "structure": {"cell": {"a": 5.25, "c": 7.857}, "sites": [["Ag", "2a", 0, 0, 0], ["Mg", "2b", 0, 0, 0.5], ["As", "2c", 0, 0.5, 0.25], ["O", "8g", 0.1494, 0.2806, 0.3713]], "relaxed_in": "r²SCAN", "starting_structure": "a calculated one from the Alexandria database"}, "values": {"host_band_gap_eV": 3.52, "stable_charges": null, "transition_levels": [{"charges": "+1/0", "above_valence_band_eV": null, "below_conduction_band_eV": null}, {"charges": "0/-1", "above_valence_band_eV": 1.51, "below_conduction_band_eV": 2.0}, {"charges": "-1/-2", "above_valence_band_eV": 2.88, "below_conduction_band_eV": 0.64}]}, "ground_state": {"method": "r²SCAN", "program": "our DFT code", "energy_above_hull_meV_per_atom": 55, "magnetic_order": "none"}, "notes_on_the_results": {"notes": ["VASP then ran HSE06 on four of the defect's structures and on the perfect cell, with the atoms held. Those are the states that were stable in r²SCAN or might become so, and the hybrid hasn't tested any other charge. The valence-band top is the perfect cell's highest level, moved by r²SCAN's step from its k-point to the true top, and the gap of 3.5 eV is HSE06's by our DFT code.", "The study in r²SCAN has these doubts. At a charge of +1, but for the move of the valence-band top to HSE06's, holes are bound hardly more deeply than in the perfect crystal, if at all, and may lie on the host. So that charge isn't counted. The closed shell at a charge of −3 didn't come out stable, but may be, since in r²SCAN the size correction and the valence-band top's move to HSE06's come to over two thirds of its level's height. Whether a charge more positive than 0 is stable isn't known, since that turns on an energy that this method can't give. The hybrid ran only on its structures, so a level beside a charge of +1 isn't settled here either.", "As the Fermi level rises through the gap, the defect's charge seems to go from +1 to 0, then −1, then −2. (+1/0) isn't settled, and came out 0.19 eV above the valence-band top and 3.33 eV below the conduction-band bottom. (0/−1) lies 1.51 eV above the valence-band top and 2.00 eV below the conduction-band bottom. (−1/−2) lies 2.88 eV above the valence-band top and 0.64 eV below the conduction-band bottom.", "Counting from the valence-band top, the study from r²SCAN's energies, in the same gap, has (+1/0) at 0.74 eV; (0/−1) at 1.77 eV; (−1/−2) at 2.98 eV. Not all of that study's levels are settled.", "At a charge of −2, with one unpaired electron and 95% of the atoms' spin on four O and four Ag, it has 4 O at 1.92 Å, where As had 4 O at 1.69 Å. At a charge of −1, with two unpaired electrons and 83% of the atoms' spin on four O and two Ag, it has 4 O at 1.91 Å, where As had 4 O at 1.69 Å, and 4 Ag atoms have moved 0.6 to 0.8 Å towards the defect's site. At a charge of 0, with one unpaired electron and 75% of the atoms' spin on three Ag and two O, it has 4 O at 1.88 to 1.93 Å, where As had 4 O at 1.69 Å, and 3 Ag atoms have moved 0.8 to 1.0 Å off their sites. At a charge of +1, it has 4 O at 1.89 to 1.93 Å, where As had 4 O at 1.69 Å, and 3 Ag atoms have moved 0.9 to 1.1 Å off their sites.", "At a charge of +1, HSE06 leaves a force of 0.7 eV/Å, net of any in the perfect cell, on an atom, so that state might gain up to some tenths of an eV by relaxing.", "In r²SCAN another spin lay about as low at a charge of 0 and −1. The hybrid wasn't run with that spin, so such a charge may be more stable than it seems here.", "HSE06 often makes so wide a gap too narrow, by a few tenths of an eV or, in the widest, by over 2 eV, so levels may lie further from one edge or both than is given, and one just inside the true gap may be missed."], "on_the_method": {"known_error": "This sort of defect wasn't checked systematically, but donors' levels deeper than 0.1 eV were 0.3 eV from measured ones on average, and anion vacancies' 0.5 eV."}}, "run_times": {"this_property": ["Our DFT code, r²SCAN single point (7 atoms, 72 k-points): 6 s on 4 vCPUs (AMD EPYC).", "Our DFT code, HSE06 single point with band energies (7 atoms, 5×5×5 k-mesh, bands at 1 k-point): 24 s on 16 vCPUs (AMD EPYC).", "Our DFT code, r²SCAN single point with band energies (7 atoms, 6×6×6 k-mesh, bands at 4 k-points): 8 s on 4 vCPUs (AMD EPYC).", "Our DFT code, r²SCAN DFPT Γ-point phonons, permittivity and Born charges with their ground state (7 atoms, 5×5×5 k-mesh, further k-points of its own for the field's response): 15 s on 16 vCPUs (AMD EPYC).", "pydefect, finite-size charge corrections, 22 runs: 2 to 3 s each on 4 vCPUs, summing to 48 s.", "Its runs, timed or not, include those on the perfect crystal, and the semilocal search for the defect's structures."]}}